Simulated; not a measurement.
{"formula": "SbTeI", "space_group": "C2/m", "property": "the gap in a hybrid made for molecules, with unscreened exchange at long range", "method": {"name": "a long-range corrected hybrid, starting from the crystal as relaxed in r²SCAN+rVV10", "program": "dft", "settings": {"hybrid": "CAM-B3LYP"}, "run_in": "CAM-B3LYP", "as_run": ["The DFT code calculated the crystal as relaxed in r²SCAN+rVV10, with no atom moved, in CAM-B3LYP, which has 19% exact exchange at short range and 65% at long range, with parameters fitted to molecules."], "in_general": "CAM-B3LYP (Yanai et al., 2004) and LC-ωPBE (Vydrov and Scuseria, 2006) lack a crystal's screening. Spin–orbit coupling and zero-point motion are left out. Allowing for those, in our tests CAM-B3LYP's gaps were 1 to 3 eV too wide in semiconductors and main-group oxides, and LC-ωPBE's 4 to 5, reaching 5 and 7 with partly filled d shells. CAM-B3LYP was within about 1 eV in alkali halides and alkaline-earth fluorides. The DFT code gives the levels and the moments. Our own scripts find the band edges, taking levels between the k-mesh's points from a like hybrid of shorter range.", "caveats": ["Spin–orbit coupling, which is left out, may narrow this gap. In our tests on 207 iodides, pooled over methods from PBE and r²SCAN to hybrids and G₀W₀, it took 0.2 eV off the gap in the median, and up to 0.5.", "It is sometimes given in P-1, a subgroup of this structure's C2/m."]}, "notes": ["The DFT code calculated the crystal as relaxed in r²SCAN+rVV10, with no atom moved, in CAM-B3LYP, which has 19% exact exchange at short range and 65% at long range, with parameters fitted to molecules."], "values": {"band_gap_by_CAM-B3LYP_in_eV": 3.54}, "structure": {"cell": {"a": 13.865, "b": 4.25, "c": 9.355, "beta": 129.02}, "sites": [["Sb", "4i", 0.1322, 0, 0.2553], ["Te", "4i", 0.1761, 0, 0.5955], ["I", "4i", 0.4193, 0, 0.1359]], "relaxed_in": "r²SCAN+rVV10", "starting_structure": "a measured one from the Crystallography Open Database"}, "notes_on_the_results": {"notes": ["Band gap (CAM-B3LYP): 3.54 eV, indirect, from a point near k = (0, 0.15, 0) to the zone-boundary point k = (0, 0, 0.5). The least direct gap is 3.95 eV, at a point near k = (0.34, 0, 0.35). Spin–orbit coupling, which is left out, may narrow this gap. In our tests on 207 iodides, pooled over methods from PBE and r²SCAN to hybrids and G₀W₀, it took 0.2 eV off the gap in the median, and up to 0.5. r²SCAN+rVV10's own gap is 0.92 eV, from a point near k = (0, 0.15, 0) to a point near k = (0.27, 0, 0.38), and its least direct gap is 1.30 eV. Here k is in the reciprocal axes of the conventional cell."]}, "run_times": {"this_calculation": ["CAM-B3LYP single point (6 atoms, 81 k-points): 45 s on 16 vCPUs (AMD EPYC).", "The DFT code, double-range-separated hybrid single point with band energies (6 atoms, 81 k-points, bands at 7 k-points): 2.2 min on 16 vCPUs (Intel Xeon).", "Together these used 47 vCPU-minutes."]}}